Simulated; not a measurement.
{"formula": "TiTc", "space_group": "Pm-3m", "property": "orbital make-up of the electronic states", "method": {"name": "r²SCAN, with Löwdin's projections of the states", "program": "our DFT code", "known_error": "In our tests on 61 crystals, our DFT code and VASP agreed within 0.05 eV on a centre and 1 point on a share nine times in ten, but another choice of orbitals often changes a share by 10 to 60% of itself, and typically moves a centre by 0.1 eV, or by 0.3 for an early metal's d and 0.7 for a metal's p."}, "notes": ["Our DFT code projects the states on free atoms' orbitals, made orthogonal by Löwdin's method, and our own script averages over energy, so counts and shares are approximate.", "A shell's centre is the mean energy of the middle 80% of its filled states, over all its element's atoms, and its marks are the means around their 10% and 90% points. Its count includes its share of the bonds, so a formally empty shell has one too.", "Energies are from the Fermi level, and states are counted down to −12 eV, or −17 for Ti 3d. A shell may have gaps between its marks, so its centre is a mean and needn't be a level. Weight in a distant band can pull a mark far out, and the centre too.", "Densities of states are of both spins, and are converged to about 5%, except beside narrow peaks and in dips. Those at the Fermi level are averaged over about 0.1 eV, so beside a steep edge they take in its tail.", "The rest of the states lies in shells that aren't named, such as most elements' outer s, or in no orbital, as between the atoms. Most metals' empty p shells aren't projected on, so their neighbours' counts and shares take in part of that weight."], "values": {"filled_shells": {"Ti 3d": {"electrons_per_atom": 2.9, "centre_eV": -1.77, "lower_mark_eV": -3.5, "upper_mark_eV": -0.3}, "Tc 4d": {"electrons_per_atom": 6.3, "centre_eV": -1.97, "lower_mark_eV": -3.6, "upper_mark_eV": -0.5}}, "states_at_the_fermi_level_per_eV_per_atom": 0.79, "mean_states_per_eV_per_atom_in_ranges_from_the_fermi_level": {"−1.5 to 0 eV": 1.35, "−0.3 to 0 eV": 0.98, "0 to 0.3 eV": 0.78, "0 to 1.5 eV": 0.4}, "shares_at_the_fermi_level_percent": {"Tc 4d": 42, "Ti 3d": 37, "the rest": 21}, "states_at_the_fermi_level_per_eV_per_atom_of_its_element": {"Ti 3d": 0.59, "Tc 4d": 0.67}}, "structure": {"cell": {"a": 3.09}, "sites": [["Ti", "1a", 0, 0, 0], ["Tc", "1b", 0.5, 0.5, 0.5]], "relaxed_in": "r²SCAN", "starting_structure": "a measured one from the Crystallography Open Database"}, "ground_state": {"method": "r²SCAN", "program": "our DFT code", "energy_above_hull_meV_per_atom": 0, "magnetic_order": "none"}, "notes_on_the_results": {"notes": ["Within 1.5 eV of the Fermi level the density of states, per eV and atom and averaged over about 0.1 eV, is highest (1.72) at −0.75 eV. Within 1.5 eV of the Fermi level it is lowest (0.21) at +1.10 eV."]}, "run_times": {"this_property": ["Our DFT code, r²SCAN single point with density of states (2 atoms, 12×12×12 k-mesh, 21×21×21 k-mesh for the density of states): 4 s on 4 vCPUs (AMD EPYC)."]}}